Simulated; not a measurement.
{"formula": "LaZn13", "space_group": "Fm-3c", "property": "vacancy", "of": {"defect": "Zn vacancy", "site": ["Zn", "8b", 0, 0, 0], "charge": 0}, "method": {"name": "r²SCAN supercell, relaxed in a fixed cell", "program": "dft", "known_error": "In 25 pure metals the vacancy's energy was 0.3 eV from the measured one on average and up to 1.1 eV off; no alloy or metallic compound was checked, and of magnetic compounds only two oxides, whose O vacancies were 0.3 and 0.9 eV too high."}, "notes": ["It is in a supercell of 56 atoms that repeats every 8.5 Å.", "Its cell was run without spin, so no moment was looked for.", "An element's sites are numbered in the order in which the structure lists them."], "values": {"formation_energy_with_its_atom_put_in_its_element_eV": -0.22, "the_same_with_no_atom_moved_eV": -0.02, "element_as": "hcp Zn (space group P6_3/mmc)", "change_of_net_moment_muB": null}, "structure": {"cell": {"a": 12.05}, "sites": [["La", "8a", 0.25, 0.25, 0.25], ["Zn", "8b", 0, 0, 0], ["Zn", "96i", 0, 0.1206, 0.1785]], "relaxed_in": "r²SCAN", "starting_structure": "a calculated one from the Materials Project"}, "ground_state": {"method": "r²SCAN", "program": "dft", "energy_above_hull_meV_per_atom": 0, "magnetic_order": "none"}, "notes_on_the_results": {"notes": ["Of the sites that DFT relaxed, the cheapest is Zn1. Since its energy is below zero, the perfect crystal would give up some Zn to the element. The energy with no atom moved is rough, since it adds the gain by relaxing as found on the relaxation's coarser k-points.", "Relaxing moves the nearest atoms: 12 Zn by 0.08 Å inwards.", "The final run's finer k-points lowered the vacancy's energy by 0.11 eV, which is included. A learned potential (PET-OMat) gave DFT its first guesses, and found no other low minimum by pushing the atoms around this vacancy. Also relaxed: Zn2, 0.76 eV higher (its largest move is Zn's 0.24 Å). That comparison is only on the relaxation's coarser k-points."]}, "run_times": {"this_property": ["The learned potential PET-OMat, relaxations of a supercell with a vacancy (55 atoms, 2 defect positions): 24 s on 16 vCPUs (AMD EPYC).", "r²SCAN relaxation in a fixed cell, 3 runs (25 k-points, 4 steps): from 21 s (55 atoms) to 41 s (56 atoms) on 16 vCPUs, summing to 1.7 min.", "r²SCAN single point, 4 runs: from 25 s (55 atoms, 25 k-points) to 86 s (55 atoms, 200 k-points) on 16 vCPUs (Intel Xeon), summing to 3.3 min.", "r²SCAN single point (28 atoms, 50 k-points): 22 s on 4 vCPUs (Intel Xeon).", "Together these used 88 vCPU-minutes.", "Its runs, timed or not, include those on the perfect crystal, but not any shared ones behind its element's energy."]}}